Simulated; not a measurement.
{"formula": "UMn2", "space_group": "Fd-3m", "property": "Bader charges", "method": {"name": "r²SCAN, with Bader's analysis of the density", "program": "our DFT code", "known_error": "In our tests on over 100 crystals, our DFT code's and VASP's mean charges of an element differed by 0.01 e in the median, and by about 0.3 e at most, in perchlorates, where our DFT code's match a calculation with all the electrons."}, "notes": ["A Bader charge is not an oxidation state: in a salt it's usually smaller, and in an alloy it also counts how the atoms share the space.", "Our own script averages the atoms' charges, and gives any maximum of the density on a bond between two like atoms of a non-metal or metalloid to those atoms.", "Electrons between the atoms, as in an electride, count as an atom's unless the density has a maximum there.", "The values leave out spin–orbit coupling.", "The remaining notes are on the crystal's structure and ground state.", "A partly filled 5f shell has several states in r²SCAN, and a calculation can end in one that is up to 0.1 eV per atom above the lowest, with another gap and another ranking of the magnetic orders. In our tests, r²SCAN's volumes for metals with moments on uranium ran from 4% too small to 7% too large.", "DFT can miss strong correlation in the 5f bands of uranium, so the real states at the Fermi level may be quite different.", "r²SCAN can give a metal moments that are too large, or that the real one lacks, and can choose the wrong order.", "r²SCAN's large moments on Mn made several metals' volumes over 5% too large in our tests."], "caution": "The crystal's structure or ground state is in some doubt; see the notes after the results.", "values": {"mean_charges_e": {"U": 0.51, "Mn": -0.25}, "mean_basin_volumes_Å3": {"U": 21.4, "Mn": 13.7}}, "structure": {"origin_choice": 2, "cell": {"a": 7.313}, "sites": [["U", "8a", 0.125, 0.125, 0.125], ["Mn", "16d", 0.5, 0.5, 0.5]], "relaxed_in": "r²SCAN", "starting_structure": "a measured one from the Crystallography Open Database"}, "ground_state": {"method": "r²SCAN", "program": "our DFT code", "energy_above_hull_meV_per_atom": 121, "magnetic_order": "ferrimagnetic"}, "notes_on_the_results": {"notes": ["The remaining notes are on the crystal's structure and ground state.", "Its volume ends 6% larger than in the measured structure from which it began, which is beyond the usual error.", "The ground state's moments on uranium are the spins alone, without the orbital moments that spin–orbit coupling brings. The real moments on uranium, and their order, may be quite different, and in many such metals they vanish."]}, "run_times": {"this_property": ["Our DFT code, r²SCAN single point with Bader charges (6 atoms, 1,024 k-points, spin-polarised): 35 s on 4 vCPUs (AMD EPYC)."]}}